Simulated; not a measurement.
{"formula": "Al6Ge5", "space_group": "R-3c", "property": "point defect", "of": {"defect": "Ga on Ge's site", "site": ["Ge", "18e", 0.3498, 0, 0.25]}, "method": {"name": "r²SCAN supercell at one k-point, searched from several starting structures in PBEsol, corrected for its size, and set against HSE06's band edges", "program": "VASP 6.6.1, with our DFT code for the band edges and the permittivity, and pydefect 0.10.1 for the correction", "known_error": "Twenty-four acceptors' levels were 0.26 eV from measured ones on average, and mostly too deep; formation energies were 0.5 eV off for Schottky and Frenkel pairs, nearly all in halides, and a like calculation of neutral oxygen vacancies was 0.8 eV off."}, "notes": ["Only the nearest neighbours are listed, so longer bonds may be left out."], "caution": "Some of these results are doubtful; see the notes after them.", "structure": {"cell": {"a": 11.456, "c": 11.665}, "sites": [["Al", "36f", 0.0763, 0.2388, 0.4091], ["Ge", "12c", 0, 0, 0.1435], ["Ge", "18e", 0.3498, 0, 0.25]], "relaxed_in": "r²SCAN", "starting_structure": "a calculated one from the Materials Project"}, "values": {"host_band_gap_eV": 0.83, "stable_charges": [0, -1], "transition_levels": [{"charges": "0/-1", "above_valence_band_eV": 0.0, "below_conduction_band_eV": 0.82, "kind": "shallow acceptor"}], "formation_energy_with_fermi_level_at_valence_band_top_eV": {"0": 0.63, "-1": 0.63}, "formation_energy_with_fermi_level_in_mid_gap_eV": 0.22, "growth_for_these_energies": {"favours_the_defect": "most", "chemical_potentials_from_elements_at_0_K_eV": {"Ga": 0.0, "Ge": 0.0}, "in_equilibrium_with": ["the phases into which the crystal would decompose, in its place", "elemental Al", "elemental Ga"]}}, "ground_state": {"method": "r²SCAN", "program": "our DFT code", "energy_above_hull_meV_per_atom": 47, "magnetic_order": "none"}, "notes_on_the_results": {"notes": ["Charges from +1 to −1 were calculated, in a supercell of 66 atoms whose images lie 11.5 Å apart. There, at one mean-value k-point, away from Γ, VASP relaxed seven defect structures with PBEsol, and then, with r²SCAN, the best at each charge that the defect held. A relaxation stops, often at its first step in the second functional, once it is predicted to gain under 4 meV more in the first or 8 meV in the second, and that gain is counted. One that runs out of steps may have up to 50 meV left. The size correction (after Kumagai and Oba) uses a static permittivity of 32 to 49 by axis. Of two sites it is on the one that is lowest at a charge of −1, by 0.17 eV in PBEsol. Its other charges were started only there, and on another site its levels may differ.", "Aligned by the mean electrostatic potential, HSE06's valence-band top lies 0.13 eV below r²SCAN's, and its conduction-band bottom 0.03 eV above r²SCAN's, whose gap is 0.67 eV with the supercell's settings. Unless it is said below, a deep level stays put while those edges move, so its depth changes by that edge's shift.", "The level (0/−1) is shallow: no deeper state of its hole was found by a search that began in PBEsol, and a hydrogen-like model with a calculated band mass of 0.4 free-electron masses binds it by under 0.01 eV.", "At a charge of −1, it has 6 Al at 2.52 to 2.62 Å, where Ge had 6 Al at 2.55 to 2.63 Å.", "These energies put the crystal 47 meV per atom above its competing phases of other formulas, so it is taken as level with them, which narrows the chemical potentials' range or fixes them.", "With the Fermi level less than 0.20 eV below the conduction-band bottom its energy is below zero, so it would form until it had pushed the Fermi level back.", "The remaining notes are on the crystal's structure and ground state.", "At its size, the gap in r²SCAN is typically 20 to 40% too narrow, by our tests, and can be under half the real one."]}, "run_times": {"this_property": ["Our DFT code, r²SCAN single point (22 atoms, 3×3×3 k-mesh): 7 s on 4 vCPUs (AMD EPYC).", "Our DFT code, HSE06 single point with band energies (22 atoms, 54 k-points, bands at 6 k-points): 5.0 min on 16 vCPUs (AMD EPYC).", "Our DFT code, r²SCAN single point with band energies (22 atoms, 54 k-points, bands at 4 k-points): 11 s on 4 vCPUs (AMD EPYC).", "Our DFT code, r²SCAN DFPT Γ-point phonons, permittivity and Born charges with their ground state (22 atoms, 54 k-points, 250-point k-mesh for the density and further k-points of its own for the field's response): 2.5 min on 16 vCPUs (AMD EPYC).", "pydefect, finite-size charge corrections, 6 runs: 2 to 3 s each on 4 vCPUs (AMD EPYC), summing to 16 s.", "Its runs, timed or not, include those on the perfect crystal, and any on an element, but not those behind its hull of competing phases."]}}